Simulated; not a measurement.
{"series": "A film of tetragonal (P4mm) PbTiO₃ (001), 17 cation planes thick, at the polar bulk's lattice, between Cr(001) electrodes", "what_changes": "the film's endings", "about": "These values are gathered from the members' own records, and the series may have further members that aren't given here. A pair of members is compared in the methods that have both. The methods disagree on it if two put it in opposite orders, each by more than any stated margin, and it's otherwise too close to tell if one is within that margin. Signs are counted likewise. A percentage is null where the mean size is within the margin. Agreement between methods doesn't show that they're right.", "quantities": [{"quantity": "the electron barrier at the top electrode, with the polarisation pointing towards it, with HSE06's band edges, in eV", "methods_and_checks": ["Each is a shorted, periodic stack at 0 K, relaxed in r²SCAN+rVV10 in VASP from one domain, with interfaces that the learned potential PET-MAD proposed. The other methods are single points on that structure. The electrodes are strained onto the film, by amounts and in cells that can differ between members. An alloy is one ordered arrangement. A stack with an electrode of pure Fe, Co or Ni has collinear spin, and any other has no spin, even if it's magnetic. A barrier is the distance from the Fermi level to the film's band edge, extrapolated to its outermost cations along the straight line of the electrostatic potential at its middle's atoms, whose slope is the field. In a polar (001) fluorite that line is fitted with a tail from each face, which falls to 31% a plane, so its field is the one that the middle would have without the faces' distortions. The values with HSE06's edges are r²SCAN+rVV10's, moved by HSE06's shift of the edge in the film's bulk, so for one bulk their changes are r²SCAN+rVV10's own. These ideal interfaces miss our marks against measured ones, which are rough, oxidised and full of defects. Our 52 barriers with HSE06's edges are a mean of 0.6 eV (28%) off, counting three that we couldn't calculate as wholly wrong, and their changes between electrodes 0.47 eV (94%), with 71% of signs right. In GaN the Fermi level always came out too near the valence band, by up to 1.2 eV. In our own tests, HSE06 in the whole stack differed from its edges alone by a mean of 0.15 eV, and by up to 0.7 (25%). An electrode twice as thick moved two stacks' barriers by up to 0.07 eV (3%), and Quantum ESPRESSO matched VASP's PBEsol barriers to a mean of 0.01 eV (under 1%). Faces of nearly the same energy can have very different barriers, and the search can miss a lower one. Between HfO₂, Hf₀.₅Zr₀.₅O₂ and ZrO₂ on one electrode, beyond the usual shift between those films, 30% of the barriers differed by over 0.25 eV (14% of their mean), and the worst by 2.5 eV, which can reverse the change on switching. So such a difference may come from the face that was found, and not from the film or electrode."], "members": [{"member": "ending in PbO", "note": "It has doubts on the k-mesh and a barrier that electrons in the film probably pin. ", "HSE06's edges on r²SCAN+rVV10's line-up": 0.56}, {"member": "ending in TiO₂", "note": "It has doubts on the k-mesh. "}]}, {"quantity": "the electron barrier at the top electrode, with the polarisation pointing towards it, in eV", "methods_and_checks": ["Each is a shorted, periodic stack at 0 K, relaxed in r²SCAN+rVV10 in VASP from one domain, with interfaces that the learned potential PET-MAD proposed. The other methods are single points on that structure. The electrodes are strained onto the film, by amounts and in cells that can differ between members. An alloy is one ordered arrangement. A stack with an electrode of pure Fe, Co or Ni has collinear spin, and any other has no spin, even if it's magnetic. A barrier is the distance from the Fermi level to the film's band edge, extrapolated to its outermost cations along the straight line of the electrostatic potential at its middle's atoms, whose slope is the field. In a polar (001) fluorite that line is fitted with a tail from each face, which falls to 31% a plane, so its field is the one that the middle would have without the faces' distortions. These ideal interfaces miss our marks against measured ones, which are rough, oxidised and full of defects. Our 52 barriers with HSE06's edges are a mean of 0.6 eV (28%) off, counting three that we couldn't calculate as wholly wrong, and their changes between electrodes 0.47 eV (94%), with 71% of signs right. In GaN the Fermi level always came out too near the valence band, by up to 1.2 eV. In our own tests, HSE06 in the whole stack differed from its edges alone by a mean of 0.15 eV, and by up to 0.7 (25%). An electrode twice as thick moved two stacks' barriers by up to 0.07 eV (3%), and Quantum ESPRESSO matched VASP's PBEsol barriers to a mean of 0.01 eV (under 1%). Faces of nearly the same energy can have very different barriers, and the search can miss a lower one. Between HfO₂, Hf₀.₅Zr₀.₅O₂ and ZrO₂ on one electrode, beyond the usual shift between those films, 30% of the barriers differed by over 0.25 eV (14% of their mean), and the worst by 2.5 eV, which can reverse the change on switching. So such a difference may come from the face that was found, and not from the film or electrode."], "members": [{"member": "ending in PbO", "note": "It has doubts on the k-mesh and a barrier that electrons in the film probably pin. ", "r²SCAN+rVV10": 0.04, "PBEsol": 0.02, "LDA": 0.01, "RPBE": 0.02}, {"member": "ending in TiO₂", "note": "It has doubts on the k-mesh. ", "r²SCAN+rVV10": -0.34, "PBEsol": -0.33, "LDA": -0.33, "RPBE": -0.32}], "agreement": {"margin": 0.05, "all methods": {"on_each_member's_sign": {"agree": 1, "disagree": 0, "too_close_to_tell": 1}, "on_each_pair's_order": {"agree": 1, "disagree": 0}}, "PBEsol against r²SCAN+rVV10": {"on_each_member's_sign": {"agree": 1, "disagree": 0, "too_close_to_tell": 1}, "on_each_pair's_order": {"agree": 1, "disagree": 0}, "mean_difference": -0.005, "mean_absolute_difference_as_percent_of_the_mean_size": 7.9, "mean_absolute_difference_in_changes_between_members_as_percent_of_their_mean_size": 7.9}, "LDA against r²SCAN+rVV10": {"on_each_member's_sign": {"agree": 1, "disagree": 0, "too_close_to_tell": 1}, "on_each_pair's_order": {"agree": 1, "disagree": 0}, "mean_difference": -0.01, "mean_absolute_difference_as_percent_of_the_mean_size": 10.5, "mean_absolute_difference_in_changes_between_members_as_percent_of_their_mean_size": 10.5}, "RPBE against r²SCAN+rVV10": {"on_each_member's_sign": {"agree": 1, "disagree": 0, "too_close_to_tell": 1}, "on_each_pair's_order": {"agree": 1, "disagree": 0}, "mean_difference": 0.0, "mean_absolute_difference_as_percent_of_the_mean_size": 10.5, "mean_absolute_difference_in_changes_between_members_as_percent_of_their_mean_size": 10.5}}}, {"quantity": "the electron barrier at the top electrode, with the polarisation pointing away from it, with HSE06's band edges, in eV", "methods_and_checks": ["Each is a shorted, periodic stack at 0 K, relaxed in r²SCAN+rVV10 in VASP from one domain, with interfaces that the learned potential PET-MAD proposed. The other methods are single points on that structure. The electrodes are strained onto the film, by amounts and in cells that can differ between members. An alloy is one ordered arrangement. A stack with an electrode of pure Fe, Co or Ni has collinear spin, and any other has no spin, even if it's magnetic. A barrier is the distance from the Fermi level to the film's band edge, extrapolated to its outermost cations along the straight line of the electrostatic potential at its middle's atoms, whose slope is the field. In a polar (001) fluorite that line is fitted with a tail from each face, which falls to 31% a plane, so its field is the one that the middle would have without the faces' distortions. The values with HSE06's edges are r²SCAN+rVV10's, moved by HSE06's shift of the edge in the film's bulk, so for one bulk their changes are r²SCAN+rVV10's own. These ideal interfaces miss our marks against measured ones, which are rough, oxidised and full of defects. Our 52 barriers with HSE06's edges are a mean of 0.6 eV (28%) off, counting three that we couldn't calculate as wholly wrong, and their changes between electrodes 0.47 eV (94%), with 71% of signs right. In GaN the Fermi level always came out too near the valence band, by up to 1.2 eV. In our own tests, HSE06 in the whole stack differed from its edges alone by a mean of 0.15 eV, and by up to 0.7 (25%). An electrode twice as thick moved two stacks' barriers by up to 0.07 eV (3%), and Quantum ESPRESSO matched VASP's PBEsol barriers to a mean of 0.01 eV (under 1%). Faces of nearly the same energy can have very different barriers, and the search can miss a lower one. Between HfO₂, Hf₀.₅Zr₀.₅O₂ and ZrO₂ on one electrode, beyond the usual shift between those films, 30% of the barriers differed by over 0.25 eV (14% of their mean), and the worst by 2.5 eV, which can reverse the change on switching. So such a difference may come from the face that was found, and not from the film or electrode."], "members": [{"member": "ending in PbO", "note": "It has doubts on the k-mesh and a barrier that electrons in the film probably pin. "}, {"member": "ending in TiO₂", "note": "It has doubts on the k-mesh. ", "HSE06's edges on r²SCAN+rVV10's line-up": 0.84}]}, {"quantity": "the electron barrier at the top electrode, with the polarisation pointing away from it, in eV", "methods_and_checks": ["Each is a shorted, periodic stack at 0 K, relaxed in r²SCAN+rVV10 in VASP from one domain, with interfaces that the learned potential PET-MAD proposed. The other methods are single points on that structure. The electrodes are strained onto the film, by amounts and in cells that can differ between members. An alloy is one ordered arrangement. A stack with an electrode of pure Fe, Co or Ni has collinear spin, and any other has no spin, even if it's magnetic. A barrier is the distance from the Fermi level to the film's band edge, extrapolated to its outermost cations along the straight line of the electrostatic potential at its middle's atoms, whose slope is the field. In a polar (001) fluorite that line is fitted with a tail from each face, which falls to 31% a plane, so its field is the one that the middle would have without the faces' distortions. These ideal interfaces miss our marks against measured ones, which are rough, oxidised and full of defects. Our 52 barriers with HSE06's edges are a mean of 0.6 eV (28%) off, counting three that we couldn't calculate as wholly wrong, and their changes between electrodes 0.47 eV (94%), with 71% of signs right. In GaN the Fermi level always came out too near the valence band, by up to 1.2 eV. In our own tests, HSE06 in the whole stack differed from its edges alone by a mean of 0.15 eV, and by up to 0.7 (25%). An electrode twice as thick moved two stacks' barriers by up to 0.07 eV (3%), and Quantum ESPRESSO matched VASP's PBEsol barriers to a mean of 0.01 eV (under 1%). Faces of nearly the same energy can have very different barriers, and the search can miss a lower one. Between HfO₂, Hf₀.₅Zr₀.₅O₂ and ZrO₂ on one electrode, beyond the usual shift between those films, 30% of the barriers differed by over 0.25 eV (14% of their mean), and the worst by 2.5 eV, which can reverse the change on switching. So such a difference may come from the face that was found, and not from the film or electrode."], "members": [{"member": "ending in PbO", "note": "It has doubts on the k-mesh and a barrier that electrons in the film probably pin. ", "r²SCAN+rVV10": -0.13, "PBEsol": -0.14, "LDA": -0.14, "RPBE": -0.13}, {"member": "ending in TiO₂", "note": "It has doubts on the k-mesh. ", "r²SCAN+rVV10": 0.31, "PBEsol": 0.21, "LDA": 0.19, "RPBE": 0.24}], "agreement": {"margin": 0.05, "all methods": {"on_each_member's_sign": {"agree": 2, "disagree": 0}, "on_each_pair's_order": {"agree": 1, "disagree": 0}}, "PBEsol against r²SCAN+rVV10": {"on_each_member's_sign": {"agree": 2, "disagree": 0}, "on_each_pair's_order": {"agree": 1, "disagree": 0}, "mean_difference": -0.055, "mean_absolute_difference_as_percent_of_the_mean_size": 25.0, "mean_absolute_difference_in_changes_between_members_as_percent_of_their_mean_size": 20.5}, "LDA against r²SCAN+rVV10": {"on_each_member's_sign": {"agree": 2, "disagree": 0}, "on_each_pair's_order": {"agree": 1, "disagree": 0}, "mean_difference": -0.065, "mean_absolute_difference_as_percent_of_the_mean_size": 29.5, "mean_absolute_difference_in_changes_between_members_as_percent_of_their_mean_size": 25.0}, "RPBE against r²SCAN+rVV10": {"on_each_member's_sign": {"agree": 2, "disagree": 0}, "on_each_pair's_order": {"agree": 1, "disagree": 0}, "mean_difference": -0.035, "mean_absolute_difference_as_percent_of_the_mean_size": 15.9, "mean_absolute_difference_in_changes_between_members_as_percent_of_their_mean_size": 15.9}}}, {"quantity": "the upward polarisation in the film's middle, as a share of the bulk's at the same strain, after relaxing from the upward state", "methods_and_checks": ["Each is a shorted, periodic stack at 0 K, relaxed in r²SCAN+rVV10 in VASP from one domain, with interfaces that the learned potential PET-MAD proposed. The other methods are single points on that structure. The electrodes are strained onto the film, by amounts and in cells that can differ between members. An alloy is one ordered arrangement. A stack with an electrode of pure Fe, Co or Ni has collinear spin, and any other has no spin, even if it's magnetic. The barriers' changes on switching also miss our mark. Eight are a mean of 0.7 eV (130%) from measured ones, which is worse than guessing no change. SrRuO₃'s screening length on BaTiO₃ is 2.1 and 3.4 times two measured ones. An electrode twice as thick moved two stacks' changes by 0.05 eV (14 and 10%). Faces of nearly the same energy can have very different barriers, and the search can miss a lower one. Between HfO₂, Hf₀.₅Zr₀.₅O₂ and ZrO₂ on one electrode, beyond the usual shift between those films, 30% of the barriers differed by over 0.25 eV (14% of their mean), and the worst by 2.5 eV, which can reverse the change on switching. So such a difference may come from the face that was found, and not from the film or electrode."], "members": [{"member": "ending in PbO", "note": "It has doubts on the k-mesh and a barrier that electrons in the film probably pin. ", "r²SCAN+rVV10": 1.02}, {"member": "ending in TiO₂", "note": "It has doubts on the k-mesh. ", "r²SCAN+rVV10": 0.89}]}, {"quantity": "the top electrode's electron barrier with the polarisation pointing away from it, less that with it pointing towards it, in eV", "methods_and_checks": ["Each is a shorted, periodic stack at 0 K, relaxed in r²SCAN+rVV10 in VASP from one domain, with interfaces that the learned potential PET-MAD proposed. The other methods are single points on that structure. The electrodes are strained onto the film, by amounts and in cells that can differ between members. An alloy is one ordered arrangement. A stack with an electrode of pure Fe, Co or Ni has collinear spin, and any other has no spin, even if it's magnetic. A barrier is the distance from the Fermi level to the film's band edge, extrapolated to its outermost cations along the straight line of the electrostatic potential at its middle's atoms, whose slope is the field. In a polar (001) fluorite that line is fitted with a tail from each face, which falls to 31% a plane, so its field is the one that the middle would have without the faces' distortions. A cubic electrode on a perovskite starts from one registry in both polarities, and otherwise each polarity has its own lowest interfaces. A change in their bonding can outweigh the imperfect screening, and reverse the sign. The barriers' changes on switching also miss our mark. Eight are a mean of 0.7 eV (130%) from measured ones, which is worse than guessing no change. SrRuO₃'s screening length on BaTiO₃ is 2.1 and 3.4 times two measured ones. An electrode twice as thick moved two stacks' changes by 0.05 eV (14 and 10%). Faces of nearly the same energy can have very different barriers, and the search can miss a lower one. Between HfO₂, Hf₀.₅Zr₀.₅O₂ and ZrO₂ on one electrode, beyond the usual shift between those films, 30% of the barriers differed by over 0.25 eV (14% of their mean), and the worst by 2.5 eV, which can reverse the change on switching. So such a difference may come from the face that was found, and not from the film or electrode."], "members": [{"member": "ending in PbO", "note": "It has doubts on the k-mesh and a barrier that electrons in the film probably pin. "}, {"member": "ending in TiO₂", "note": "It has doubts on the k-mesh. "}]}, {"quantity": "the top electrode's effective screening length, in Å", "methods_and_checks": ["Each is a shorted, periodic stack at 0 K, relaxed in r²SCAN+rVV10 in VASP from one domain, with interfaces that the learned potential PET-MAD proposed. The other methods are single points on that structure. The electrodes are strained onto the film, by amounts and in cells that can differ between members. An alloy is one ordered arrangement. A stack with an electrode of pure Fe, Co or Ni has collinear spin, and any other has no spin, even if it's magnetic. A barrier is the distance from the Fermi level to the film's band edge, extrapolated to its outermost cations along the straight line of the electrostatic potential at its middle's atoms, whose slope is the field. In a polar (001) fluorite that line is fitted with a tail from each face, which falls to 31% a plane, so its field is the one that the middle would have without the faces' distortions. The effective screening length is ε₀ times the barrier's change on switching, over the displacement field's. A cubic electrode on a perovskite starts from one registry in both polarities, and otherwise each polarity has its own lowest interfaces. A change in their bonding can outweigh the imperfect screening, and reverse the sign. The barriers' changes on switching also miss our mark. Eight are a mean of 0.7 eV (130%) from measured ones, which is worse than guessing no change. SrRuO₃'s screening length on BaTiO₃ is 2.1 and 3.4 times two measured ones. An electrode twice as thick moved two stacks' changes by 0.05 eV (14 and 10%). Faces of nearly the same energy can have very different barriers, and the search can miss a lower one. Between HfO₂, Hf₀.₅Zr₀.₅O₂ and ZrO₂ on one electrode, beyond the usual shift between those films, 30% of the barriers differed by over 0.25 eV (14% of their mean), and the worst by 2.5 eV, which can reverse the change on switching. So such a difference may come from the face that was found, and not from the film or electrode."], "members": [{"member": "ending in PbO", "note": "It has doubts on the k-mesh and a barrier that electrons in the film probably pin. "}, {"member": "ending in TiO₂", "note": "It has doubts on the k-mesh. "}]}, {"quantity": "the field along the polarisation, in MV/cm", "methods_and_checks": ["Each is a shorted, periodic stack at 0 K, relaxed in r²SCAN+rVV10 in VASP from one domain, with interfaces that the learned potential PET-MAD proposed. The other methods are single points on that structure. The electrodes are strained onto the film, by amounts and in cells that can differ between members. An alloy is one ordered arrangement. A stack with an electrode of pure Fe, Co or Ni has collinear spin, and any other has no spin, even if it's magnetic. A barrier is the distance from the Fermi level to the film's band edge, extrapolated to its outermost cations along the straight line of the electrostatic potential at its middle's atoms, whose slope is the field. In a polar (001) fluorite that line is fitted with a tail from each face, which falls to 31% a plane, so its field is the one that the middle would have without the faces' distortions. A cubic electrode on a perovskite starts from one registry in both polarities, and otherwise each polarity has its own lowest interfaces. A change in their bonding can outweigh the imperfect screening, and reverse the sign. The barriers' changes on switching also miss our mark. Eight are a mean of 0.7 eV (130%) from measured ones, which is worse than guessing no change. SrRuO₃'s screening length on BaTiO₃ is 2.1 and 3.4 times two measured ones. An electrode twice as thick moved two stacks' changes by 0.05 eV (14 and 10%). Faces of nearly the same energy can have very different barriers, and the search can miss a lower one. Between HfO₂, Hf₀.₅Zr₀.₅O₂ and ZrO₂ on one electrode, beyond the usual shift between those films, 30% of the barriers differed by over 0.25 eV (14% of their mean), and the worst by 2.5 eV, which can reverse the change on switching. So such a difference may come from the face that was found, and not from the film or electrode."], "members": [{"member": "ending in PbO", "note": "It has doubts on the k-mesh and a barrier that electrons in the film probably pin. "}, {"member": "ending in TiO₂", "note": "It has doubts on the k-mesh. "}]}]}